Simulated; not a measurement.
{"formula": "EuGa3(BO3)4", "space_group": "C2", "property": "relaxed structure and formation energy", "method": {"name": "r²SCAN", "program": "dft", "known_error": "On oxides and halides in our tests, it missed measured formation enthalpies by 0.07 eV per atom and volumes by 1% on average. Its competing phases and elements may have used any of our builds. Put on one zero, their energies agreed within 0.13 meV per atom in nine of ten, but about one magnetic run in fifty ended in another state."}, "notes": ["A learned potential took the relaxation's first steps, and DFT finished it. No distortion of lower symmetry was looked for, except any that an order of spins or orbitals brings, so the crystal may be unstable against one.", "The hull is built from a list of measured and predicted phases of these elements, in the same method. Most of those were relaxed by a learned potential and then loosely by DFT, which in a few left the potential's cell as it was.", "A label such as Ga1 counts that element's sites, in the structure's order.", "r²SCAN puts Eu's filled 4f levels too high, which narrows the gap of a compound of divalent Eu or closes it, and its volume can be 5% too small. It also binds trivalent Eu too weakly, by about 0.6 eV for each Eu atom beyond its usual error, in our test against measurement.", "Beside the open 4f shell of trivalent Ce, Eu or Yb, the gap in r²SCAN usually opens at the 4f levels, and was 4 to 8 times too narrow in our tests on five oxides.", "r²SCAN can choose the wrong magnetic order, or give one to a crystal that really has none."], "caution": "Some of these results are doubtful; see the notes after them.", "values": {"formation_energy_eV_per_atom": -2.506, "energy_above_hull_meV_per_atom": 7, "cohesive_energy_eV_per_atom": 5.98, "band_gap_eV": 0.37, "gap_is_direct": false, "least_direct_gap_eV": 0.51, "density_g_per_cm3": 5.11, "volume_Å3_per_atom": 9.69, "magnetic_order": "ferromagnetic", "kind_of_order_is_decided_in_this_method": false, "net_moment_μB_per_formula_unit": 6.0, "dimensions_of_bonding": 3, "is_polar": true, "nearest_neighbours_Å": {"B–O": 1.36, "Ga–O": 1.91, "Eu–O": 2.33}, "neighbours": {"Eu": "8 O (6 at 2.33 to 2.43 and 2 at 2.77 Å) [2 more O at 3.22 Å]", "Ga1 and Ga2": "6 O at 1.91 to 2.08 Å [GaO₆ octahedron, angles 76 to 100°]", "B1, B2 and B3": "3 O at 1.36 to 1.39 Å", "O1, O2 and O3": "1 B at 1.38 Å and 2 Ga at 1.98 to 2.00 Å", "O4, O5 and O7": "1 B at 1.36 to 1.37 Å, 1 Ga at 1.91 to 1.93 Å (B–O–Ga 129 to 136°) and 1 Eu at 2.33 to 2.43 Å", "O6": "1 B at 1.39 Å, 2 Ga at 2.00 and 2.08 Å and 1 Eu at 2.77 Å"}, "shortest_distances_of_other_pairs_Å": {"Eu–B": 2.93, "Ga–Ga": 3.13, "Eu–Ga": 3.61}, "lowest_mixture_of_other_formulas": [{"formula": "GaBO3", "space_group": "R-3c", "share_of_atoms": 0.75, "formation_energy_eV_per_atom": -2.343, "structure_is_from": "the Materials Project"}, {"formula": "EuBO3", "space_group": "Cmcm", "share_of_atoms": 0.25, "formation_energy_eV_per_atom": -3.023, "structure_is_by_analogy": true}], "energy_above_that_mixture_meV_per_atom": 7}, "structure": {"cell": {"a": 7.503, "b": 9.337, "c": 6.061, "beta": 114.05}, "sites": [["Eu", "2a", 0, 0, 0], ["Ga", "2a", 0, 0.4187, 0], ["Ga", "4c", 0.2193, 0.7529, 0.5396], ["B", "2b", 0, 0.0302, 0.5], ["B", "2b", 0, 0.472, 0.5], ["B", "4c", 0.2192, 0.6996, 0.0547], ["O", "2b", 0, 0.6198, 0.5], ["O", "2b", 0, 0.8827, 0.5], ["O", "4c", 0.0724, 0.3994, 0.3555], ["O", "4c", 0.0996, 0.0973, 0.3859], ["O", "4c", 0.1691, 0.7841, 0.204], ["O", "4c", 0.1961, 0.2598, 0.0885], ["O", "4c", 0.2052, 0.553, 0.0427]], "relaxed_in": "r²SCAN", "before_relaxation": {"source": "a calculated one from the Materials Project", "space_group": "R32", "cell": {"a": 9.571, "c": 7.659}, "sites": [["Eu", "3a", 0, 0, 0], ["Ga", "9d", 0.5497, 0, 0], ["B", "3b", 0, 0, 0.5], ["B", "9e", 0.4479, 0, 0.5], ["O", "9e", 0.5931, 0, 0.5], ["O", "9e", 0.855, 0, 0.5], ["O", "18f", 0.0247, 0.2124, 0.1904]]}}, "notes_on_the_results": {"notes": ["The crystal's relaxation began in space group R32 with 20 atoms in the primitive cell, and didn't keep that symmetry.", "Through its 8 O, Eu shares edges with 3 Ga and 2 B, and corners with 4 Ga and 4 B. Through its 6 O, Ga1 shares edges with 1 Eu and 2 Ga, and corners with 2 Eu and 6 B. Through its 6 O, Ga2 shares edges with 1 Eu and 2 Ga, and corners with 1 Eu and 6 B. Through its 3 O, B1 shares corners with 2 Eu and 4 Ga. Through its 3 O, B2 shares corners with 6 Ga. Through its 3 O, B3 shares an edge with 1 Eu, and corners with 1 Eu and 4 Ga.", "The formation energy is relative to distorted bcc Eu (antiferromagnetic in r²SCAN), α-Ga, α-rhombohedral B and O₂ molecules.", "No other structure of this formula was found to lie lower.", "Its Eu has a moment of about 6 μB, which marks it as trivalent, or nearly so. The real trivalent ion has no moment in its ground state, since its orbital moment, which is left out here, cancels its spin. r²SCAN also puts its one empty majority-spin 4f level at or just above the Fermi level, which closes any real gap or makes it far too narrow.", "The magnetic order is undecided, since the lowest states are too close to rank with confidence.", "The starting structure's symmetry leaves electrons in a partly filled degenerate level, so strains that split it were tried too, and led to this state.", "Spin–orbit coupling, which the search of orders leaves out, splits an f shell's levels by itself, so the real crystal may gain nothing by distorting.", "The band gap is indirect, from the zone-boundary point k = (0, 1, 0) to a point near k = (0.37, 0, −0.25). Both edges of the gap belong to the majority spin. The least direct gap within one spin lies at the zone-boundary point k = (0, 1, 0). Here k is in the reciprocal axes of the conventional cell."]}, "run_times": {"relaxation_and_ground_state": ["The learned potential PET-OMat, first guess at the structure, which DFT may not use (20 atoms): 10 s on 4 vCPUs (AMD EPYC).", "r²SCAN single point, 5 runs (20 atoms, spin-polarised): from 23 s (4×4×4 k-mesh, light settings) to 63 s (54 k-points) on 4 vCPUs, summing to 3.0 min.", "r²SCAN single point, 3 runs (spin-polarised): from 22 s (40 atoms, 50 k-points, light settings) to 81 s (80 atoms, 25 k-points, light settings) on 16 vCPUs, summing to 2.8 min.", "r²SCAN relaxation (20 atoms, 6×6×6 k-mesh, spin-polarised, 7 steps): 2.0 min on 16 vCPUs (AMD EPYC).", "r²SCAN single point, 11 runs (spin-polarised): from 9 s (20 atoms, 80 k-points, light settings) to 79 s (40 atoms, 120 k-points) on 16 vCPUs, summing to 4.6 min.", "r²SCAN single point, 3 runs (20 atoms, spin-polarised, light settings): from 20 s to 24 s (both of those: 4×4×4 k-mesh) on 4 vCPUs (AMD EPYC), summing to 65 s.", "r²SCAN relaxation, 2 runs (spin-polarised): 63 s (40 atoms, 48 k-points, 7 steps) and 75 s (20 atoms, 100 k-points, 9 steps) on 16 vCPUs (Intel Xeon).", "r²SCAN single point with band energies, 2 runs (20 atoms, 192 k-points, spin-polarised): 24 s (bands at 16 k-points) and 47 s (bands at 190 k-points) on 16 vCPUs (AMD EPYC).", "Together these used 3.7 vCPU-hours."]}}